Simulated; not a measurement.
{"formula": "Zr4Al2S", "space_group": "C2/m", "property": "orbital make-up of the electronic states", "method": {"name": "r²SCAN, with Löwdin's projections of the states", "program": "our DFT code", "known_error": "In our tests on 61 crystals, our DFT code and VASP agreed within 0.05 eV on a centre and 1 point on a share nine times in ten, but another choice of orbitals often changes a share by 10 to 60% of itself, and typically moves a centre by 0.1 eV, or by 0.3 for an early metal's d and 0.7 for a metal's p."}, "notes": ["Our DFT code projects the states on free atoms' orbitals, made orthogonal by Löwdin's method, and our own script averages over energy, so counts and shares are approximate.", "A shell's centre is the mean energy of the middle 80% of its filled states, over all its element's atoms, and its marks are the means around their 10% and 90% points. Its count includes its share of the bonds, so a formally empty shell has one too.", "Energies are from the Fermi level, and states are counted down to −17 eV. A shell may have gaps between its marks, so its centre is a mean and needn't be a level. Weight in a distant band can pull a mark far out, and the centre too.", "Densities of states are of both spins, and are converged to about 5%, except beside narrow peaks and in dips. Those at the Fermi level are averaged over about 0.1 eV, so beside a steep edge they take in its tail.", "The rest of the states lies in shells that aren't named, such as most elements' outer s, or in no orbital, as between the atoms. Most metals' empty p shells aren't projected on, so their neighbours' counts and shares take in part of that weight."], "structure": {"cell": {"a": 11.359, "b": 3.685, "c": 8.109, "beta": 124.29}, "sites": [["Zr", "4i", 0.102, 0, 0.3718], ["Zr", "4i", 0.3322, 0, 0.936], ["Al", "4i", 0.3783, 0, 0.3344], ["S", "2a", 0, 0, 0]], "relaxed_in": "r²SCAN", "starting_structure": "a calculated one from the Alexandria database"}, "values": {"filled_shells": {"Zr 4d": {"electrons_per_atom": 3.1, "centre_eV": -1.74, "lower_mark_eV": -5.7, "upper_mark_eV": -0.3}, "Al 3p": {"electrons_per_atom": 2.4, "centre_eV": -2.06, "lower_mark_eV": -5.0, "upper_mark_eV": -0.7}, "S 3p": {"electrons_per_atom": 4.3, "centre_eV": -5.88, "lower_mark_eV": -6.6, "upper_mark_eV": -4.3}}, "states_at_the_fermi_level_per_eV_per_atom": 0.63, "mean_states_per_eV_per_atom_in_ranges_from_the_fermi_level": {"−1.5 to 0 eV": 0.89, "−0.3 to 0 eV": 0.87, "0 to 0.3 eV": 0.47, "0 to 1.5 eV": 0.49}, "shares_at_the_fermi_level_percent": {"Zr 4d": 84, "Al 3p": 9, "S 3p": 1, "the rest": 6}, "states_at_the_fermi_level_per_eV_per_atom_of_its_element": {"Zr 4d": 0.93, "Al 3p": 0.2, "S 3p": 0.047}}, "ground_state": {"method": "r²SCAN", "program": "our DFT code", "energy_above_hull_meV_per_atom": 41, "magnetic_order": "none"}, "notes_on_the_results": {"notes": ["Within 1.5 eV of the Fermi level the density of states, per eV and atom and averaged over about 0.1 eV, is highest (1.11) at −1.00 eV. It stays above half of that from −2.28 to +0.08 eV, which reaches beyond those 1.5 eV. Within 1.5 eV of the Fermi level it is lowest (0.32) at +0.35 eV."]}, "run_times": {"this_property": ["Our DFT code, r²SCAN single point with density of states (7 atoms, 11×11×11 k-mesh, 20×20×20 k-mesh for the density of states): 73 s on 16 vCPUs (AMD EPYC)."]}}